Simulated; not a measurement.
{"formula": "Hg2PuF4", "space_group": "C2/m", "property": "band gap", "method": {"name": "HSE06, without phonons or spin–orbit coupling", "program": "dft", "known_error": "In our tests HSE06 left no gap in two magnets that are measured to have one of about 1 eV or more."}, "notes": ["The calculation keeps the crystal's symmetry, so it could miss a gap that needs orbitals or charges to order, or atoms to pair.", "The remaining notes are on the crystal's structure and ground state.", "A partly filled 5f shell has several states in r²SCAN, and a calculation can end in one that is up to 0.1 eV per atom above the lowest, with another gap and another ranking of the magnetic orders. In our tests, r²SCAN's volumes for metals with moments on plutonium ran from 6% too small to 10% too large. An order of the 5f electrons can distort a crystal far more here than it really does: in our tests it strained a cubic one by 3.5%.", "The ground state's moments on plutonium are the spins alone, without the orbital moments that spin–orbit coupling brings. The real moments on plutonium, and their order, may be quite different, and in many such metals they vanish.", "DFT can miss strong correlation in the 5f bands of plutonium, so the real states at the Fermi level may be quite different.", "Without a U, r²SCAN can turn an insulating oxide or halide with moments into a metal.", "r²SCAN can give a metal moments that are too large, or that the real one lacks, and can choose the wrong order."], "caution": "The crystal's structure or ground state is in some doubt; see the notes after the results.", "values": {"band_gap_eV": 0.0}, "structure": {"cell": {"a": 18.391, "b": 4.503, "c": 4.476, "beta": 102.83}, "sites": [["Hg", "4i", 0.25, 0, 0.7499], ["Pu", "2a", 0, 0, 0], ["F", "2b", 0, 0.5, 0], ["F", "2c", 0, 0, 0.5], ["F", "4i", 0.1169, 0, 0.1426]], "relaxed_in": "r²SCAN", "starting_structure": "a calculated one from the Alexandria database"}, "ground_state": {"method": "r²SCAN", "program": "dft", "energy_above_hull_meV_per_atom": 125, "band_gap_eV": 0.0, "band_gap_with_spin_orbit_eV": 0.0, "magnetic_order": "antiferromagnetic", "kind_of_order_is_decided_in_this_method": false}, "notes_on_the_results": {"notes": ["The remaining notes are on the crystal's structure and ground state.", "The crystal's relaxation began in space group I4/mmm with 7 atoms in the primitive cell, and didn't keep that symmetry.", "The magnetic order is undecided, since the lowest states are too close to rank with confidence."]}, "run_times": {"this_property": ["HSE06 single point with band energies (14 atoms, 48 k-points, bands at 3 k-points, spin-polarised): 63 min on 16 vCPUs (AMD EPYC).", "HSE06 single point with band energies (14 atoms, 48 k-points, bands at 3 k-points, spin-polarised): 26 min on 32 vCPUs (Intel Xeon).", "PBEsol+U single point, 3 runs (14 atoms, 10 k-points, spin-polarised): 20 to 31 s each on 4 vCPUs (Intel Xeon), summing to 76 s.", "PBEsol+U search for the lowest filling of the orbitals (14 atoms, 10 k-points, spin-polarised, light settings): 46 s on 4 vCPUs (Intel Xeon).", "Together these used 31 vCPU-hours."]}}